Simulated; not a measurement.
{"formula": "PuWB4", "space_group": "Pbam", "property": "electric field gradients and quadrupole couplings", "method": {"name": "r²SCAN", "program": "dft", "known_error": "In our tests on 74 crystals, none a known magnet or with a U, 83 quadrupole couplings lay typically 10% from the measured ones, but small ones can be far off, and in four salts with nearly degenerate d orbitals Fe's Mössbauer splittings were mostly 1.6 to 3 times too large."}, "notes": ["The gradients are for atoms at rest. Vzz is the tensor's principal value of largest size. A coupling is the size of eQVzz/h, for the isotope's tabulated quadrupole moment Q (Stone, IAEA, INDC(NDS)-0833, 2021). A site's number counts its element's sites in the structure's order.", "Spin–orbit coupling is left out, which can move the gradients at and beside Pu and W. In our tests it moved some heavy elements' by next to nothing, and Bi's in Bi₂Se₃ by over half.", "We haven't compared a gradient at W with measurement, so the known error doesn't cover it.", "The gradients are those of the magnetic state, whose order, uneven filling of the orbitals or slight distortion can give a site a gradient or an asymmetry that the structure's symmetry forbids. Where it makes a site's atoms differ, the largest is given. An NQR line leaves out the hyperfine field of that order, which would split it.", "The remaining notes are on the crystal's structure and ground state.", "A partly filled 5f shell has several states in r²SCAN, and a calculation can end in one that is up to 0.1 eV per atom above the lowest, with another gap and another ranking of the magnetic orders. In our tests, r²SCAN's volumes for metals with moments on plutonium ran from 6% too small to 10% too large.", "The ground state's moments on plutonium are the spins alone, without the orbital moments that spin–orbit coupling brings. The real moments on plutonium, and their order, may be quite different, and in many such metals they vanish.", "DFT can miss strong correlation in the 5f bands of plutonium, so the real states at the Fermi level may be quite different.", "r²SCAN can give a metal moments that are too large, or that the real one lacks, and can choose the wrong order."], "caution": "Some of these results are doubtful; see the notes after them.", "values": {"sites": {"Pu": {"Vzz_1e21_V_per_m2": null}, "W": {"Vzz_1e21_V_per_m2": -11.0, "asymmetry": 0.22}, "B1": {"Vzz_1e21_V_per_m2": -0.48, "asymmetry": 0.23, "Vzz_axis": "at 31° to its shortest bond (to B)", "isotope": "11B", "quadrupole_coupling_size_MHz": 0.469, "highest_NQR_line_MHz": 0.237}, "B2": {"Vzz_1e21_V_per_m2": 0.29, "asymmetry": 0.84, "Vzz_axis": "along c", "isotope": "11B", "quadrupole_coupling_size_MHz": 0.281, "highest_NQR_line_MHz": 0.156}, "B3": {"Vzz_1e21_V_per_m2": -0.56, "asymmetry": 0.09, "Vzz_axis": "at 43° to its shortest bond (to B)", "isotope": "11B", "quadrupole_coupling_size_MHz": 0.55, "highest_NQR_line_MHz": 0.275}, "B4": {"Vzz_1e21_V_per_m2": 0.65, "asymmetry": 0.04, "Vzz_axis": "at 89° to its shortest bond (to B)", "isotope": "11B", "quadrupole_coupling_size_MHz": 0.641, "highest_NQR_line_MHz": 0.321}}}, "structure": {"cell": {"a": 6.051, "b": 11.676, "c": 3.637}, "sites": [["Pu", "4g", 0.1223, 0.1507, 0], ["W", "4g", 0.132, 0.4151, 0], ["B", "4h", 0.025, 0.6922, 0.5], ["B", "4h", 0.1141, 0.5473, 0.5], ["B", "4h", 0.1344, 0.9686, 0.5], ["B", "4h", 0.2133, 0.8137, 0.5]], "relaxed_in": "r²SCAN", "starting_structure": "a calculated one from the Materials Project"}, "ground_state": {"method": "r²SCAN", "program": "dft", "energy_above_hull_meV_per_atom": 0, "magnetic_order": "antiferromagnetic"}, "notes_on_the_results": {"notes": ["In 10²¹ V/m², Vzz comes out as −7.41 (asymmetry 0.05) at Pu. That isn't given as a value, since the f shell may be partly filled, and this calculation can't be relied on for which of its orbitals are filled.", "By Löwdin's projections, B1's p orbital along the axis of Vzz holds 0.84 electrons, and the two across it 0.82 each on average; B3's p orbital along the axis of Vzz holds 0.85 electrons, and the two across it 0.82 each on average; B4's p orbital along the axis of Vzz holds 0.75 electrons, and the two across it 0.87 each on average. These counts move charge from anions to cations, so they compare only between sites with like neighbours, and to about 0.03 electron. In our tests an imbalance of under 0.2 electron followed the gradient poorly.", "At W, a coarser mesh of k-points may change the gradient by up to a quarter, or by 0.04 × 10²¹ V/m² where it is small.", "Where the asymmetry is near 1, Vzz's sign and axis say little."]}, "run_times": {"this_property": ["r²SCAN single point with electric field gradients (24 atoms, 728 k-points, spin-polarised): 10 min on 32 vCPUs (AMD EPYC).", "r²SCAN single point with electric field gradients (24 atoms, 360 k-points, spin-polarised): 9.1 min on 16 vCPUs (AMD EPYC).", "r²SCAN single point (24 atoms, 360 k-points, spin-polarised): 8.4 min on 16 vCPUs (AMD EPYC).", "Together these used 10 vCPU-hours."]}}